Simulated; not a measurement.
{"property": "charge levels of a point defect", "host": "rhombohedral LaAlO₃", "formula": "LaAlO3", "space_group": "R-3c", "defect": "an interstitial H", "symbol": "H_i", "method": "The defects' values and the gaps are calculated by DFT, and not measured. The main ones are the hybrid HSE06's, with PBE0's and r²SCAN's beside them where those were obtained. The program is the DFT code, a plane-wave PAW code, at 420 eV, with one mean-value k-point in each supercell. In every functional the cell is held at r²SCAN's lattice, and the host's sites and the distances between them are r²SCAN's. At each charge r²SCAN relaxed many starts in the small cell (sites, bonds made or broken, spins and random moves), and the best of those in the main cell. HSE06 then relaxed the best few at the charges that might be stable, with further starts where a carrier might settle on one atom. PBE0, whose gap is wider, relaxed HSE06's lowest states again. Charged cells have Kumagai and Oba's correction (Phys. Rev. B 89, 195205), by our own code, with the static permittivity. Band edges are the perfect crystal's in the same functional, a hybrid's from a coarse mesh plus r²SCAN's change to a fine one, and they aren't shifted to the measured gap. A hybrid's band edges have the atoms where its own relaxed perfect supercell has them. As a check of the size, r²SCAN's lowest structures were relaxed again in the large cell. There is no spin–orbit coupling, dispersion term or vibrational energy. Each run's spin is collinear and fixed. Open shells with no net spin were tried only on dangling bonds in a covalent crystal, or where some moments had turned over by themselves. Holes on separate anions were mostly tried only with parallel spins, so their net spin is undecided.", "known_error": "Against 60 measured levels of pairs, most of them in Si and none a deep one in an oxide, this method's HSE06 missed by 0.09 eV on average and by at most 0.42, so close levels or spins may be in the wrong order, and 14 of the 60 came out metastable or at or beyond a band's edge. Against 18 measured binding energies HSE06 missed by 0.21 eV on average and by at most 0.74, nearly always binding too strongly. Other functionals' values weren't checked against measurements. Levels in wide-gap oxides and nitrides are probably less sure, since they move with the share of exact exchange. The large cell moved about 95% of r²SCAN's levels and bindings by 0.09 eV or less, though it tends to move a layered host's further. Searching 61 defects again, with three times the random moves, found a lower state in HSE06 for 5 of them, by 0.2 to 0.5 eV, and at 7 of 183 stable charges.", "definitions": "Each charge has the lowest sites, shape and spin that were found for it, so a level may join states on unlike sites. Levels are thermodynamic. Stable charges, structures and unlabelled values are HSE06's. A level at or just beyond an edge is of a localised state, and may lie inside the real gap, above all where HSE06's is too narrow. Another functional's values are for the same charges, from its own valence band, and may lie outside its own gap. They're left out where no such state was obtained in it, or its lowest isn't counted. A state isn't counted if a carrier has over 30% of its weight spread on the far half of the atoms, so shallow, hydrogen-like levels are missing, and such a donor or acceptor shows as charged across the gap. Nor is one in which the host breaks down at an extreme charge, by joining its anions with more holes than the parts bring or by further atoms leaving their sites, though most that have a milder charge's shape do count, as do most pairs with v_O at +2. Such states weren't searched in full. A state's energy is its cell's less the perfect cell's, with its electrons exchanged at the valence band's top and no reservoir for its atoms. Its nearest atoms are in Å from its middle. An atom's moment is the spin in its share of the cell, which can be a neighbour's dangling bond's. A small v is a vacancy.", "notes_with_values_in_HSE06_unless_they_name_another_method": [], "band_gap_eV": {"HSE06": 5.46, "PBE0": 6.2, "r2SCAN": 4.4}, "stable_charges_in_HSE06": [1, -1], "charge_transition_levels": [{"transition": "(+1/-1)", "above_valence_band_eV": {"HSE06": 4.3, "PBE0": 4.69, "r2SCAN": 3.44, "r2SCAN_in_the_large_cell": 3.45}, "below_conduction_band_in_HSE06_eV": 1.16}], "levels_of_metastable_charges_between": [{"transition": "(+1/0)", "above_valence_band_eV": {"HSE06": 5.34, "r2SCAN": 4.36}, "below_conduction_band_in_HSE06_eV": 0.12}, {"transition": "(0/-1)", "above_valence_band_eV": {"HSE06": 3.26, "r2SCAN": 2.52}, "below_conduction_band_in_HSE06_eV": 2.21}], "states": [{"method": "HSE06", "charge": 1, "stable_for_fermi_levels_eV": [0.0, 4.3], "net_spin_μB": 0, "structure": "One H lies between the sites, with 1 O at 0.97 Å.", "energy_eV": {"HSE06": -17.562}, "of_which_Kumagai_Oba_correction_eV": 0.073, "nearest_atoms": ["H 0.00 0.00 0.00", "O -0.71 -0.15 0.65", "O 0.74 -0.64 -1.41", "Al -0.51 -1.83 -0.56", "O 0.89 1.96 0.50", "Al -0.48 1.49 1.73", "La -0.53 1.54 -1.72", "La 2.32 -0.15 0.63", "O 0.89 -2.32 0.62", "O -1.89 -1.07 -1.61", "O 0.80 0.51 2.74", "O -1.77 2.33 0.63", "O -1.77 -2.66 0.52", "O 2.43 1.46 -1.65", "La -3.25 -0.13 0.57", "La -0.47 -1.71 2.81", "Al 2.18 -0.12 -2.66", "O -1.87 0.82 2.82"]}, {"method": "HSE06", "charge": 0, "stable_for_fermi_levels_eV": null, "net_spin_μB": 1, "structure": "One H lies between the sites, with 1 O at 1.36 Å. Its largest moments, in μB, are 0.44 on H and 0.23 on O.", "energy_eV": {"HSE06": -12.218}, "of_which_Kumagai_Oba_correction_eV": 0}, {"method": "HSE06", "charge": -1, "stable_for_fermi_levels_eV": [4.3, 5.46], "net_spin_μB": 0, "structure": "One H lies between the sites, with 2 La at 1.94 Å and 4 O at 2.11 to 2.12 Å.", "energy_eV": {"HSE06": -8.963}, "of_which_Kumagai_Oba_correction_eV": 0.06, "nearest_atoms": ["H 0.00 0.00 0.00", "La 0.03 1.59 1.12", "La -0.03 -1.58 -1.12", "O -1.49 0.73 -1.31", "O 1.49 -0.72 1.30", "O -1.50 -0.99 1.13", "O 1.50 0.99 -1.13", "Al 0.00 -1.56 2.20", "Al 0.00 1.56 -2.20", "Al -2.70 0.00 0.00", "Al 2.70 0.00 0.00", "O -2.48 1.55 1.08", "O 2.48 -1.54 -1.09", "O 0.22 -3.10 1.10", "O -0.21 -0.01 3.29", "O 0.22 0.02 -3.29", "O -0.21 3.11 -1.11", "O -2.91 -1.55 -1.09", "O 2.92 1.56 1.09"]}], "search": {"charges_tried": [-3, -2, -1, 0, 1], "r2SCAN_relaxations_in_the_small_cell": 200, "r2SCAN_relaxations_in_the_main_cell": 14, "HSE06_relaxations": 4}, "host_crystal": {"lattice": "relaxed in r²SCAN", "primitive_cell_Å": ["-2.6840 1.5496 4.3700", "-2.6840 -1.5496 -4.3700", "0.0000 -3.0992 4.3700"], "atoms_Å": ["La -2.6840 -1.5496 -1.0925", "La -2.6840 -1.5496 5.4625", "Al 0.0000 0.0000 0.0000", "Al -2.6840 -1.5496 2.1850", "O -2.8458 0.0000 3.2775", "O -2.5221 -3.0992 1.0925", "O -3.9450 -2.4646 3.2775", "O -1.4229 -0.6346 1.0925", "O -1.2610 -2.1842 3.2775", "O -4.1069 -0.9150 1.0925"], "static_permittivity_in_r2SCAN_xx_yy_zz": [25.7, 25.7, 28.8], "supercells": {"small": {"atoms": 80, "nearest_image_Å": 10.7}, "main": {"atoms": 160, "nearest_image_Å": 13.1, "matrix": [[-1, 1, -1], [-1, 1, 3], [3, 1, -1]], "k_point": [0.23, -0.23, -0.25]}, "large": {"atoms": 330, "nearest_image_Å": 16.1}}}, "run_times": ["search of many r²SCAN relaxations, four at a time, in the small cell, 5 runs (81 atoms): 290 to 1,230 s each on 16 vCPUs (AMD EPYC).", "r²SCAN relaxation, in the main cell, 15 runs: 46 to 290 s each on 8 vCPUs (AMD EPYC).", "HSE06 band edges, in the primitive cell (10 atoms): 12 s on 32 vCPUs (AMD EPYC).", "r²SCAN band edges, in the primitive cell, 2 runs (10 atoms): 6 to 11 s each on 32 vCPUs (AMD EPYC).", "HSE06 relaxation, in the main cell, 5 runs: 6 to 11 s each on one H100.", "r²SCAN relaxation, in the large cell, 3 runs: 5 to 7 s each on one H100.", "PBE0 relaxation, in the main cell, 3 runs: 6 to 9 s each on one H100.", "PBE0 band edges, in the primitive cell (10 atoms): 12 s on 32 vCPUs (AMD EPYC).", "HSE06 band edges, in the primitive cell (10 atoms): 35 s on 16 vCPUs (Intel Xeon).", "PBE0 band edges, in the primitive cell (10 atoms): 26 s on 16 vCPUs (Intel Xeon)."]}